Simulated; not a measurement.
{"formula": "Ta3Cu3N", "space_group": "Fd-3m", "property": "orbital make-up of the electronic states", "method": {"name": "r²SCAN, with Löwdin's projections of the states", "program": "our DFT code", "known_error": "In our tests on 61 crystals, our DFT code and VASP agreed within 0.05 eV on a centre and 1 point on a share nine times in ten, but another choice of orbitals often changes a share by 10 to 60% of itself, and typically moves a centre by 0.1 eV, or by 0.3 for an early metal's d and 0.7 for a metal's p."}, "notes": ["Our DFT code projects the states on free atoms' orbitals, made orthogonal by Löwdin's method, and our own script averages over energy, so counts and shares are approximate.", "A shell's centre is the mean energy of the middle 80% of its filled states, over all its element's atoms, and its marks are the means around their 10% and 90% points. Its count includes its share of the bonds, so a formally empty shell has one too.", "What a shell has below the lowest energy that is counted, as in the 2s bands of N, O and F, is left out, so its count can be short.", "Energies are from the Fermi level, and states are counted down to −12 eV. A shell may have gaps between its marks, so its centre is a mean and needn't be a level. Weight in a distant band can pull a mark far out, and the centre too.", "Densities of states are of both spins, and are converged to about 5%, except beside narrow peaks and in dips. Those at the Fermi level are averaged over about 0.1 eV, so beside a steep edge they take in its tail.", "The rest of the states lies in shells that aren't named, such as most elements' outer s, or in no orbital, as between the atoms. Most metals' empty p shells aren't projected on, so their neighbours' counts and shares take in part of that weight.", "These states are calculated without spin–orbit coupling, which would split Ta 5d."], "values": {"filled_shells": {"Ta 5d": {"electrons_per_atom": 3.9, "centre_eV": -2.83, "lower_mark_eV": -6.8, "upper_mark_eV": -0.4}, "Cu 3d": {"electrons_per_atom": 9.7, "centre_eV": -3.24, "lower_mark_eV": -4.4, "upper_mark_eV": -1.8}, "N 2p": {"electrons_per_atom": 4.0, "centre_eV": -6.9, "lower_mark_eV": -8.4, "upper_mark_eV": -4.5}}, "states_at_the_fermi_level_per_eV_per_atom": 0.55, "mean_states_per_eV_per_atom_in_ranges_from_the_fermi_level": {"−1.5 to 0 eV": 0.63, "−0.3 to 0 eV": 0.53, "0 to 0.3 eV": 0.62, "0 to 1.5 eV": 0.46}, "shares_at_the_fermi_level_percent": {"Ta 5d": 61, "Cu 3d": 13, "N 2p": 2, "the rest": 24}, "states_at_the_fermi_level_per_eV_per_atom_of_its_element": {"Ta 5d": 0.78, "Cu 3d": 0.17, "N 2p": 0.083}}, "structure": {"origin_choice": 2, "cell": {"a": 11.401}, "sites": [["Ta", "48f", 0.4412, 0.125, 0.125], ["Cu", "16c", 0, 0, 0], ["Cu", "32e", 0.2068, 0.2068, 0.2068], ["N", "16d", 0.5, 0.5, 0.5]], "relaxed_in": "r²SCAN", "starting_structure": "a calculated one from the Alexandria database"}, "ground_state": {"method": "r²SCAN", "program": "our DFT code", "energy_above_hull_meV_per_atom": 54, "magnetic_order": "none"}, "notes_on_the_results": {"notes": ["Within 1.5 eV of the Fermi level the density of states, per eV and atom and averaged over about 0.1 eV, is highest (0.94) at −0.50 eV. It stays above half of that from −0.83 to +0.38 eV. Within 1.5 eV of the Fermi level it is lowest (0.15) at the upper end of that range."]}, "run_times": {"this_property": ["Our DFT code, r²SCAN single point with density of states (28 atoms, 6×6×6 k-mesh, 10×10×10 k-mesh for the density of states): 23 s on 16 vCPUs (AMD EPYC)."]}}